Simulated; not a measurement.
{"formula": "C24H20BCs", "space_group": "I-42m", "property": "Bader charges", "method": {"name": "r²SCAN+rVV10, with Bader's analysis of the density", "program": "our DFT code", "known_error": "In our tests on over 100 crystals, our DFT code's and VASP's mean charges of an element differed by 0.01 e in the median, and by about 0.3 e at most, in perchlorates, where our DFT code's match a calculation with all the electrons."}, "notes": ["Sites are numbered by element in the order of the structure's list, and are given only where an element's atoms differ by 0.05 e or more.", "A Bader charge is not an oxidation state: in a salt it's usually smaller, and in an alloy it also counts how the atoms share the space.", "Our own script averages the atoms' charges, and gives any maximum of the density on a bond between two like atoms of a non-metal or metalloid to those atoms.", "The remaining notes are on the crystal's structure and ground state.", "The gap in r²SCAN+rVV10 is typically 20 to 30% too narrow, by our tests."], "structure": {"cell": {"a": 11.036, "c": 8.295}, "sites": [["Cs", "2a", 0, 0, 0], ["B", "2b", 0, 0, 0.5], ["C", "8i", 0.0829, 0.0829, 0.3785], ["C", "8i", 0.2116, 0.2116, 0.1347], ["C", "16j", 0.0408, 0.1933, 0.3154], ["C", "16j", 0.1032, 0.2568, 0.1963], ["H", "8i", 0.2408, 0.2408, 0.5393], ["H", "16j", 0.0447, 0.2295, 0.6418], ["H", "16j", 0.0662, 0.341, 0.1496]], "relaxed_in": "r²SCAN+rVV10", "starting_structure": "a measured one from the Crystallography Open Database"}, "values": {"mean_charges_e": {"Cs": 0.83, "B": 1.98, "C": -0.15, "H": 0.04}, "charges_of_unlike_sites_e": {"C1": -0.47, "C2": -0.08, "C3": -0.09, "C4": -0.08}, "mean_basin_volumes_Å3": {"Cs": 34.5, "B": 2.3, "C": 11.6, "H": 7.0}}, "ground_state": {"method": "r²SCAN+rVV10", "program": "our DFT code", "energy_above_hull_meV_per_atom": 133, "magnetic_order": "none"}, "notes_on_the_results": {"notes": ["The basins leave out 10% of the cell, where the density is under 0.001 electrons per bohr³.", "The remaining notes are on the crystal's structure and ground state.", "Its volume ends 6% smaller than in the measured structure from which it began. The calculation leaves out thermal and zero-point expansion."]}, "run_times": {"this_property": ["Our DFT code, r²SCAN+rVV10 single point with Bader charges (46 atoms, 96 k-points): 29 s on 16 vCPUs (AMD EPYC)."]}}